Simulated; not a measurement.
{"formula": "HfZrCo2", "space_group": "P4/mmm", "property": "plasma frequency and Fermi velocity", "method": {"name": "r²SCAN", "program": "The DFT code and BoltzTraP2 26.3.1", "known_error": "In our tests on 28 metals, its plasma frequencies missed the measured ones by 13% in the median and were mostly too high, most of all in the magnets Fe and FeSn, at 1.7 and 2.6 times the measured."}, "notes": ["BoltzTraP2 interpolated the bands from 1800 irreducible k-points. The sums over the Fermi surface are at 300 K, without spin–orbit coupling. The plasma frequency is Drude's, unscreened. All electrons are taken to have one mean free path λ, which isn't calculated. Correlations that make electrons heavier are left out.", "These are the figures of the magnetic order that is given, and can change much with that order.", "The remaining notes are on the crystal's structure and ground state.", "r²SCAN puts the magnetic metals Cr, Fe and Co too low in energy beside many of their compounds, so one that has been made can seem unstable, most of all where that element is among its competing phases.", "r²SCAN can give a metal moments that are too large, or that the real one lacks, and can choose the wrong order."], "values": {"plasma_frequency_eV": 4.67, "rms_fermi_velocity_1e5_m_per_s": 5.45, "resistivity_times_mean_free_path_1e-16_ohm_m2": 12.8, "lowest_plasma_frequency_eV": 4.55, "highest_plasma_frequency_eV": 4.73, "resistivity_times_mean_free_path_along_best_axis_1e-16_ohm_m2": 12.4, "resistivity_times_mean_free_path_along_worst_axis_1e-16_ohm_m2": 13.8, "spin_polarisation_of_current_percent": 51}, "structure": {"cell": {"a": 3.187, "c": 6.386}, "sites": [["Hf", "1a", 0, 0, 0], ["Zr", "1b", 0, 0, 0.5], ["Co", "2h", 0.5, 0.5, 0.2452]], "relaxed_in": "r²SCAN", "starting_structure": "a calculated one from the Alexandria database"}, "ground_state": {"method": "r²SCAN", "program": "dft", "energy_above_hull_meV_per_atom": 2, "magnetic_order": "ferromagnetic"}, "notes_on_the_results": {"notes": ["The plasma frequency is 4.73 eV in the ab plane and 4.55 along c, with a root mean square of 4.67.", "The resistivity times λ is 12.4 × 10⁻¹⁶ Ω m² in the ab plane and 13.8 along c, with a harmonic mean of 12.8.", "The mean plasma frequency is 4.05 eV for the majority spin and 2.32 eV for the minority spin, which add in squares. In these sums the two spins have 0.36 and 0.09 states per eV and atom, with root-mean-square velocities of 5.30 and 6.00 × 10⁵ m/s. With one relaxation time, the current's spin polarisation is 51%, in favour of the majority spin."]}, "run_times": {"this_property": ["r²SCAN single point with band energies, 8 runs (4 atoms, 3,468 k-points, spin-polarised): from 9 s (bands at 288 k-points) to 31 s (bands at 320 k-points) on 16 vCPUs, summing to 1.8 min.", "BoltzTraP2, band interpolation and Boltzmann transport, 4 runs (4 atoms, 7 bands): from 16 s (108 irreducible k-points) to 41 s (1,800 irreducible k-points) on 4 vCPUs (AMD EPYC), summing to 96 s.", "Together these used 35 vCPU-minutes."]}}